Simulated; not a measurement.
{"formula": "Sc3Sn", "space_group": "P6_3/mmc", "property": "magnetic ground state among collinear orders", "method": {"name": "r²SCAN", "program": "dft", "known_error": "On metals with no moment on V to Ni or in an f shell in our tests, it told rightly whether a magnet has a net moment or is an antiferromagnet in 4 of 7, gave moments to 7 of 18 that have no magnetic order, and made weak magnets' moments several times too large. Its competing phases and elements may have used one too. Put on one zero, their energies agreed within 0.13 meV per atom in nine of ten, but about one magnetic run in fifty ended in another state."}, "notes": ["The moments are spins alone, and a site's is that within a sphere whose radius is about 0.4 of its atom's shortest bond.", "The values with spin–orbit coupling rest on a further run, with no atom moved and the spins started along c. All the others leave it out.", "r²SCAN can give a metal moments that are too large, or that the real one lacks, and can choose the wrong order."], "caution": "Some of these results are doubtful; see the notes after them.", "values": {"magnetic_order": "ferromagnetic", "kind_of_order_is_decided_in_this_method": true, "net_moment_μB_per_formula_unit": 2.38, "magnetisation_T": 0.3, "site_moments_μB": {"Sc": 0.57, "Sn": -0.1}, "spin_polarisation_at_fermi_level_percent": -21, "with_spin_orbit": {"sizes_of_spin_moments_μB": {"Sc": 0.58}, "net_spin_moment_μB_per_formula_unit": 2.41}, "without_it_on_the_same_k_points": {"sizes_of_spin_moments_μB": {"Sc": 0.58}, "net_spin_moment_μB_per_formula_unit": 2.41}, "list_of_orders": [{"order": "parallel spins", "energy_meV_per_magnetic_atom": 0}, {"order": "spins opposed in half of the Sc–Sc pairs at 3.20 Å and half at 4.48 Å (0.4 μB on Sc)", "energy_meV_per_magnetic_atom": 26}, {"order": "spins opposed in 1/3 of the Sc–Sc pairs at 3.20 Å and 1/3 at 4.48 Å (0.5 μB on Sc)", "energy_meV_per_magnetic_atom": 28}, {"order": "spins opposed in none of the Sc–Sc pairs at 3.20 Å and half at 4.48 Å (0.4 μB on only 2/3 of the Sc)", "energy_meV_per_magnetic_atom": 38}]}, "structure": {"cell": {"a": 6.364, "c": 5.197}, "sites": [["Sc", "6h", 0.8309, 0.6618, 0.25], ["Sn", "2c", "1/3", "2/3", 0.25]], "relaxed_in": "r²SCAN", "starting_structure": "a calculated one from the Materials Project"}, "ground_state": {"method": "r²SCAN", "program": "dft", "energy_above_hull_meV_per_atom": 0}, "notes_on_the_results": {"notes": ["By their coarse meshes of k-points, the list's energies can be several meV off.", "The polarisation is averaged over about 0.1 eV, and is negative since it favours the minority spin.", "Learned potentials relaxed some other structures of this formula and put them higher, and DFT didn't calculate them, so one may still be lower.", "This is the lowest state found from ten collinear starts. The list's distances and energies, per Sc, are from rougher runs with fewer k-points, on the structure relaxed from parallel spins. With the two compared states relaxed and with the full k-points, the best other state lies 24 meV per Sc higher. The list leaves out further states, from +46 up."]}}